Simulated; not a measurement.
{"formula": "GdAu", "space_group": "Cmcm", "property": "optical response and colour of a metal", "method": {"name": "r²SCAN", "program": "dft", "known_error": "In our tests on 21 metals, its reflectance near 633 nm missed the measured one by 4 percentage points in the median, but by 19 to 28 in copper, TiN and AuAl₂, and in an earlier test by 38 in VN."}, "notes": ["The spectrum is that of independent particles, without local fields or spin–orbit coupling. The free electrons' damping isn't calculated, but taken as 0.1 eV. The transitions between bands are smeared by 0.1 eV, and their lifetimes, which would smooth peaks and dips, are left out.", "A reflectance is a flat surface's at normal incidence, and the colour is that of its mirror reflection in daylight. They and ε are means over polarisations. The film is free-standing and has that mean ε, and the sunlight is AM1.5G. The sphere is far smaller than the wavelength, and a value for a range is a mean over photon energy.", "r²SCAN puts the filled d bands of Au too high, so any transitions from them begin too low, in a true metal by some tenths of an eV. These are the figures of the magnetic order that is given, and can change much with that order. The plasma energy and colour can be far off if the moments are false. r²SCAN misplaces the f levels of Gd, so the transitions from or to them are unreliable.", "The lowest plasmon is taken as the first energy at which ε₁ rises through zero with an ε₂ under 2, or under 5 if that zero is sharp. The strongest peak of energy loss can lie far higher. Over 8 eV ε₁ often grazes zero, so the plasmon can be many eV wide, and another zero could have counted. Its energy hasn't been tested against measurement.", "The remaining notes are on the crystal's structure and ground state.", "r²SCAN can choose the wrong magnetic order in a metal."], "values": {"unscreened_plasma_energy_of_free_electrons_eV": 3.6, "least_unscreened_plasma_energy_over_polarisations_eV": 3.44, "polarisation_of_plasmon_and_onset": "none, as they are those of the mean ε", "lowest_plasmon_eV": 12.87, "interband_onset_eV": null, "reflectance_percent": {"450 nm": 51, "550 nm": 57, "633 nm": 61, "650 nm": 62}, "permittivity_at_633_nm": {"ε1": -7.9, "ε2": 14}, "interband_ε2": {"0.5 eV": 62, "0.75 eV": 63, "1 eV": 36, "1.25 eV": 29, "1.5 eV": 22, "2 eV": 14, "3 eV": 4.7, "5 eV": 6.9}, "plasmonic_quality_−ε1/ε2_at_633_nm": 0.55, "colour_CIELAB": {"L*": 80, "a*": 0, "b*": 7, "C*": 7}, "sunlight_absorbed_by_an_opaque_piece_percent": 39, "daylight_through_a_10_nm_film_percent": 35, "width_of_hyperbolic_range_eV": 0.0, "absorption_of_a_small_sphere_in_water_um2_per_um3": {"400 to 700 nm": 30, "700 to 1350 nm": 5.5}, "mean_interband_ε2_from_800_to_2500_nm": 43}, "structure": {"cell": {"a": 3.795, "b": 11.088, "c": 4.653}, "sites": [["Gd", "4c", 0, 0.1381, 0.25], ["Au", "4c", 0, 0.4113, 0.25]], "relaxed_in": "r²SCAN", "starting_structure": "a calculated one from the Open Quantum Materials Database"}, "ground_state": {"method": "r²SCAN", "program": "dft", "energy_above_hull_meV_per_atom": 0, "magnetic_order": "antiferromagnetic"}, "notes_on_the_results": {"notes": ["The free electrons' plasma energy is 3.60 eV (3.8 along a, 3.6 along b and 3.4 along c). The mean ε₁ first rises through zero at 0.48 eV, but with an ε₂ of 71 that is too damped to count as a plasmon. The lowest zero that is sharp, or has little loss, is the plasmon at 12.87 eV.", "Up to 8 eV, the mean ε₂ of the transitions between bands has local peaks of 77 at 0.6 eV and 7.9 at 5.5 eV. It is already over 1 at 0.3 eV, the lowest energy that is looked at, so no onset is given. A clear window, in which it stays under 1 just above the plasmon, is looked for only where the plasmon lies under 5 eV.", "At 633 nm, depending on the polarisation, it reflects 66% along a, 63% along b and 56% along c, a contrast of 10 points.", "Between 0.5 and 5 eV, a small sphere of it in water absorbs with its most prominent peak at 2.96 eV, where its cross-section for each volume is 54 μm² per μm³ and ε is −2.9 + 4.2i for the polarisation that absorbs most. The sphere's plasmon needs ε₁ near −3.5 and a small ε₂.", "From 2.88 eV to 3.72 eV, ε₁ is negative for one polarisation and positive for another, and that is the widest of several such stretches. But to count as hyperbolic it has to be larger in size than ε₂ in both, and no such range is 0.05 eV wide. Within that stretch it comes nearest at 3.05 eV, where ε is −2.5 + 5.6i along a, −1.8 + 4.0i along b and 2.2 + 4.7i along c."]}, "run_times": {"this_property": ["r²SCAN single point with independent-particle optics (4 atoms, 2,160 k-points, 52 empty bands, spin-polarised): 9.4 min on 16 vCPUs (AMD EPYC)."]}}